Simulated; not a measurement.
{"formula": "ZrVO4", "space_group": "P2_1/c", "property": "magnetic ordering temperature, exchange couplings and magnons", "method": {"name": "r²SCAN+U (U = 1 eV on V) fit to collinear orders' energies, with a classical Monte Carlo", "program": "The DFT code and UppASD 6.0.2", "known_error": "On oxides and fluorides with a U it was mostly too low, and came within a quarter of the measured ordering temperature for 7 of 9 in our first test but only 1 of 11 in a second, where it gave 0.1 to 2 times the measured one, and it was far too high for a ferromagnetic iodide."}, "notes": ["The couplings are from the energies of collinear orders, with the relaxed crystal held. 21 runs were made, in cells of up to 24 atoms. The k-meshes have 64 to 150 points.", "The magnons are from linear spin-wave theory without anisotropy.", "The Curie–Weiss temperature is much rougher than an ordering temperature, and can have the wrong sign where couplings compete.", "A coupling's neighbours are the number of such pairs that an atom of its first site has, on average.", "With the same couplings, quantum spins S would have mean-field and Curie–Weiss temperatures (S + 1)/S times as large as these classical ones.", "With a U the couplings and magnons may still be too strong. Classical spins order too low, which can hide that in the temperature.", "The remaining notes are on the crystal's structure and ground state.", "r²SCAN+U can choose the wrong magnetic order, or give one to a crystal that really has none.", "A U can give moments to a compound with one d electron that really has none, as it does the metal SrVO₃, and VO₂, whose ions really pair."], "structure": {"cell": {"a": 5.568, "b": 4.684, "c": 5.591, "beta": 111.69}, "sites": [["Zr", "2a", 0, 0, 0], ["V", "2d", 0.5, 0, 0.5], ["O", "4e", 0.1617, 0.1743, 0.3641], ["O", "4e", 0.3677, 0.7141, 0.66]], "relaxed_in": "r²SCAN+U (U = 1 eV on V)", "starting_structure": "a calculated one from the Alexandria database"}, "values": {"neel_temperature_K": 38, "mean_field_temperature_K": 59, "curie_weiss_temperature_K": 50, "model_keeps_the_order": true, "magnon_bandwidth_meV": 58, "fastest_magnon_speed_km_per_s": 3.6, "slowest_magnon_speed_km_per_s": 1.8, "mean_spins_with_what_they_induce_μB": {"V": 1.0}, "chief_couplings": [{"pair": "V–V", "distance_Å": 3.65, "neighbours": 4, "spins": "parallel", "J_meV": 3.47}, {"pair": "V–V", "distance_Å": 4.68, "neighbours": 2, "spins": "parallel", "J_meV": 0.21}, {"pair": "V–V", "distance_Å": 5.57, "neighbours": 2, "spins": "opposed", "J_meV": 0.08}, {"pair": "V–V", "distance_Å": 5.59, "neighbours": 2, "spins": "parallel", "J_meV": 0.08}, {"pair": "V–V", "distance_Å": 5.73, "neighbours": 4, "spins": "opposed", "J_meV": 0.04}, {"pair": "V–V", "distance_Å": 6.27, "neighbours": 2, "spins": "opposed", "J_meV": -0.42}, {"pair": "V–V", "distance_Å": 7.28, "neighbours": 2, "spins": "opposed", "J_meV": -0.33}, {"pair": "V–V", "distance_Å": 7.29, "neighbours": 2, "spins": "parallel", "J_meV": -0.18}]}, "ground_state": {"method": "r²SCAN+U", "program": "dft", "energy_above_hull_meV_per_atom": 92, "magnetic_order": "antiferromagnetic"}, "notes_on_the_results": {"notes": ["They are fitted to E = −Σ J e·e over pairs of unit vectors, so a positive J favours parallel spins. There are 8 couplings, out to 7.3 Å, which take in those of longer bonds. The fit has no separate term for 2 bonds within that reach, the shortest at 7.28 Å, so their couplings are either missing or taken in by others. The fit misses the energies by 0.02 meV per spin, where those energies span 15 meV per spin.", "All of one atom's couplings add up to: V +15.3 meV. In such a sum each counts as positive where it favours this order. In the model, parallel spins lie 1.2 meV per spin above this order, with the structure held.", "In the model this order is stable against every small turn, so no spiral, canting or other order lies lower.", "The remaining notes are on the crystal's structure and ground state.", "Another structure of this formula, one from Alexandria in space group P2/c, lies 86 meV per atom below the crystal."]}, "run_times": {"this_property": ["r²SCAN+U single point, 20 runs (spin-polarised): from 12 s (24 atoms, 64 k-points) to 32 s (24 atoms, 90 k-points) on 16 vCPUs (AMD EPYC), summing to 6.8 min.", "r²SCAN+U single point (12 atoms, 150 k-points, spin-polarised): 23 s on 4 vCPUs (AMD EPYC).", "UppASD, classical Heisenberg Monte Carlo temperature scan with the model's ground state and spin waves (4 spins and 40 couplings per cell, supercells of some thousands of spins): 23 s on 16 vCPUs (AMD EPYC).", "Together these used 1.9 vCPU-hours."]}}